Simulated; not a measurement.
{"formula": "PdSe", "space_group": "P4_2/mbc", "property": "formation and cohesive energy", "units": {"formation energy": "eV per atom", "cohesive energy": "eV per atom"}, "notes": ["The measured volume is a single paper's, mostly at room temperature, and other papers' can differ from it by 1 or 2%.", "These energies are for 0 K, without zero-point motion, and without spin–orbit coupling unless their method names it.", "The starting structure is a measured one from the Crystallography Open Database, with 48 atoms in the primitive cell.", "A method without structure_from relaxed the crystal itself. Its time sums all of its runs on this crystal, with any search of magnetic orders. A method with structure_from starts from that ground state, whose runs its time leaves out, and so does one with relaxed_again_from, which then relaxes the crystal by its own method. Runs on elements and free atoms, which many crystals share, are mostly left out too. Machines differ, so like runs' times can differ severalfold. K-points are counted before symmetry."], "calculated": {"the local density approximation": [{"method": "LDA", "program": "our DFT code", "notes": ["Its PAW files were made for PBE, and in tests two programs' LDA formation energies typically differed by 0.01 eV per atom, and by 0.02 in oxides."], "values": {"formation energy": -0.328}, "volume_above_measured_percent": -2.5, "vCPU_hours": 1.6, "longest_run": "Our DFT code, LDA single point (48 atoms, 16 k-points, spin-polarised, light settings): 4.7 min on 4 vCPUs (Intel Xeon)"}], "GGAs": [{"method": "AM05", "program": "VASP 6.6.1", "values": {"formation energy": -0.325}, "volume_above_measured_percent": 0.3}, {"method": "BLYP", "program": "our DFT code", "notes": ["Its formation energy is from fcc Pd (space group Fm-3m, ferromagnetic in BLYP, unlike the real metal) and trigonal Se (space group P3_121)."], "values": {"formation energy": -0.314}, "volume_above_measured_percent": 12.5, "vCPU_hours": 1.9, "longest_run": "Our DFT code, BLYP single point (48 atoms, 12 k-points, spin-polarised, light settings): 5.6 min on 4 vCPUs (Intel Xeon)"}, {"method": "PBE", "program": "VASP 6.6.1", "notes": ["Its formation energy is from fcc Pd (space group Fm-3m, ferromagnetic in PBE, unlike the real metal) and trigonal Se (space group P3_121)."], "values": {"formation energy": -0.329}, "volume_above_measured_percent": 5.3}, {"method": "PBE", "program": "our DFT code", "values": {"formation energy": -0.331}, "volume_above_measured_percent": 5.2, "vCPU_hours": 1.7, "longest_run": "Our DFT code, PBE single point (48 atoms, 16 k-points, spin-polarised, light settings): 6.2 min on 4 vCPUs (Intel Xeon)"}, {"method": "PBEsol", "program": "our DFT code", "values": {"formation energy": -0.333}, "volume_above_measured_percent": 0.1, "vCPU_hours": 1.7, "longest_run": "Our DFT code, PBEsol single point (48 atoms, 16 k-points, spin-polarised, light settings): 4.6 min on 4 vCPUs (Intel Xeon)"}, {"method": "PBEsol", "program": "VASP 6.6.1", "values": {"formation energy": -0.331}, "volume_above_measured_percent": 0.2, "notes_on_the_results": {"notes": ["Its formation energy is from fcc Pd (space group Fm-3m, ferromagnetic in PBEsol, unlike the real metal) and trigonal Se (space group P3_121)."]}}, {"method": "revPBE", "program": "our DFT code", "values": {"formation energy": -0.288}, "volume_above_measured_percent": 7.5, "vCPU_hours": 1.8, "longest_run": "Our DFT code, revPBE single point (48 atoms, 16 k-points, spin-polarised, light settings): 5.7 min on 4 vCPUs (Intel Xeon)", "notes_on_the_results": {"notes": ["Its formation energy is from fcc Pd (space group Fm-3m, ferromagnetic in revPBE, unlike the real metal) and trigonal Se (space group P3_121)."]}}, {"method": "RPBE", "program": "our DFT code", "notes": ["Its formation energy is from fcc Pd (space group Fm-3m, ferromagnetic in RPBE, unlike the real metal) and trigonal Se (space group P3_121)."], "values": {"formation energy": -0.277}, "volume_above_measured_percent": 8.4, "vCPU_hours": 1.8, "longest_run": "Our DFT code, RPBE single point (48 atoms, 16 k-points, spin-polarised, light settings): 6.1 min on 4 vCPUs (Intel Xeon)"}], "GGAs with dispersion forces": [{"method": "BEEF-vdW", "program": "VASP 6.6.1", "values": {"formation energy": -0.296}, "volume_above_measured_percent": 8.4, "notes_on_the_results": {"notes": ["Its formation energy is from fcc Pd (space group Fm-3m, ferromagnetic in BEEF-vdW, unlike the real metal) and trigonal Se (space group P3_121)."]}}, {"method": "optB86b-vdW", "program": "VASP 6.6.1", "values": {"formation energy": -0.296}, "volume_above_measured_percent": 3.2, "notes_on_the_results": {"notes": ["Its formation energy is from fcc Pd (space group Fm-3m, ferromagnetic in optB86b-vdW, unlike the real metal) and trigonal Se (space group P3_121)."]}}, {"method": "optB88-vdW", "program": "VASP 6.6.1", "values": {"formation energy": -0.306}, "volume_above_measured_percent": 5.5, "notes_on_the_results": {"notes": ["Its formation energy is from fcc Pd (space group Fm-3m, ferromagnetic in optB88-vdW, unlike the real metal) and trigonal Se (space group P3_121)."]}}, {"method": "PBE+D3", "program": "our DFT code", "values": {"formation energy": -0.302}, "volume_above_measured_percent": 1.3, "vCPU_hours": 1.5, "longest_run": "Our DFT code, PBE+D3 single point (48 atoms, 16 k-points, spin-polarised, light settings): 5.5 min on 4 vCPUs (Intel Xeon)"}, {"method": "rev-vdW-DF2", "program": "VASP 6.6.1", "values": {"formation energy": -0.305}, "volume_above_measured_percent": 3.4, "notes_on_the_results": {"notes": ["Its formation energy is from fcc Pd (space group Fm-3m, ferromagnetic in rev-vdW-DF2, unlike the real metal) and trigonal Se (space group P3_121)."]}}, {"method": "revPBE+D3", "program": "our DFT code", "values": {"formation energy": -0.272}, "volume_above_measured_percent": -0.3, "vCPU_hours": 1.9, "longest_run": "Our DFT code, revPBE+D3 single point (48 atoms, 16 k-points, spin-polarised, light settings): 6.3 min on 4 vCPUs (Intel Xeon)"}, {"method": "rVV10", "program": "VASP 6.6.1", "values": {"formation energy": -0.278}, "volume_above_measured_percent": 8.5, "notes_on_the_results": {"notes": ["Its formation energy is from fcc Pd (space group Fm-3m, ferromagnetic in rVV10, unlike the real metal) and trigonal Se (space group P3_121)."]}}, {"method": "vdW-DF-cx", "program": "VASP 6.6.1", "values": {"formation energy": -0.289}, "volume_above_measured_percent": 1.5}, {"method": "vdW-DF2", "program": "VASP 6.6.1", "values": {"formation energy": -0.301}, "volume_above_measured_percent": 17.0, "notes_on_the_results": {"notes": ["Its formation energy is from fcc Pd (space group Fm-3m, ferromagnetic in vdW-DF2, unlike the real metal) and trigonal Se (space group P3_121)."]}}, {"method": "vdW-DF3-opt2", "program": "VASP 6.6.1", "values": {"formation energy": -0.306}, "volume_above_measured_percent": 3.0, "notes_on_the_results": {"notes": ["Its formation energy is from fcc Pd (space group Fm-3m, ferromagnetic in vdW-DF3-opt2, unlike the real metal) and trigonal Se (space group P3_121)."]}}], "meta-GGAs": [{"method": "LAK", "program": "VASP 6.6.1", "notes": ["Its formation energy is from fcc Pd (space group Fm-3m, ferromagnetic in LAK, unlike the real metal) and trigonal Se (space group P3_121)."], "values": {"formation energy": -0.391}, "volume_above_measured_percent": 9.9}, {"method": "MS2", "program": "VASP 6.6.1", "values": {"formation energy": -0.321}, "volume_above_measured_percent": 1.2, "notes_on_the_results": {"notes": ["Its formation energy is from fcc Pd (space group Fm-3m, ferromagnetic in MS2, unlike the real metal) and trigonal Se (space group P3_121)."]}}, {"method": "OFR2", "program": "VASP 6.6.1", "notes": ["In our tests this functional took one or more elements, which it isn't run on, to energies that seem too low by over 0.1 eV per atom. A compound could do the same."], "values": {"formation energy": -0.365}, "volume_above_measured_percent": 1.1, "notes_on_the_results": {"notes": ["Its formation energy is from fcc Pd (space group Fm-3m, ferromagnetic in OFR2, unlike the real metal) and trigonal Se (space group P3_121)."]}}, {"method": "r²SCAN", "program": "our DFT code", "values": {"formation energy": -0.389, "cohesive energy": 3.7}, "volume_above_measured_percent": 3.0, "vCPU_hours": 0.83, "H100_GPU_hours": 0.00095, "longest_run": "Our DFT code, r²SCAN single point with band energies (48 atoms, 24 k-points, bands at 25 k-points): 2.3 min on 4 vCPUs (Intel Xeon 6975P-C)", "notes_on_the_results": {"notes": ["Its formation energy is from fcc Pd (space group Fm-3m, ferromagnetic in r²SCAN, unlike the real metal; the moments lower it by about 10 meV per atom) and trigonal Se (space group P3_121)."]}}, {"method": "r²SCAN", "program": "VASP 6.6.1", "values": {"formation energy": -0.39, "cohesive energy": 3.7}, "volume_above_measured_percent": 3.0, "notes_on_the_results": {"notes": ["Its formation energy is from fcc Pd (space group Fm-3m, ferromagnetic in r²SCAN, unlike the real metal; the moments lower it by about 10 meV per atom) and trigonal Se (space group P3_121)."]}}, {"method": "r²SCAN+D3", "program": "our DFT code", "values": {"formation energy": -0.378}, "volume_above_measured_percent": 1.3, "vCPU_hours": 0.95, "longest_run": "Our DFT code, r²SCAN+D3 single point (48 atoms, 64 k-points): 37 s on 16 vCPUs (AMD EPYC)", "notes_on_the_results": {"notes": ["Its formation energy is from fcc Pd (space group Fm-3m, ferromagnetic in r²SCAN+D3, unlike the real metal; the moments lower it by about 10 meV per atom) and trigonal Se (space group P3_121)."]}}, {"method": "r²SCAN+D4", "program": "our DFT code", "values": {"formation energy": -0.411}, "volume_above_measured_percent": 1.9, "vCPU_hours": 1.2, "longest_run": "Our DFT code, r²SCAN+D4 single point with band energies (48 atoms, 24 k-points, bands at 25 k-points): 53 s on 16 vCPUs (AMD EPYC)", "notes_on_the_results": {"notes": ["Its formation energy is from fcc Pd (space group Fm-3m, ferromagnetic in r²SCAN+D4, unlike the real metal; the moments lower it by about 10 meV per atom) and trigonal Se (space group P3_121)."]}}, {"method": "r²SCAN+rVV10", "program": "our DFT code", "values": {"formation energy": -0.377, "cohesive energy": 3.95}, "volume_above_measured_percent": 1.6, "vCPU_hours": 1.7, "longest_run": "Our DFT code, r²SCAN+rVV10 single point (48 atoms, 64 k-points): 76 s on 16 vCPUs (AMD EPYC)", "notes_on_the_results": {"notes": ["Its formation energy is from fcc Pd (space group Fm-3m, ferromagnetic in r²SCAN+rVV10, unlike the real metal; the moments lower it by about 10 meV per atom) and trigonal Se (space group P3_121)."]}}, {"method": "r²SCAN-L", "program": "VASP 6.6.1", "notes": ["In our tests this functional took one or more elements, which it isn't run on, to energies that seem too low by over 0.1 eV per atom. A compound could do the same."], "values": {"formation energy": -0.356}, "volume_above_measured_percent": 5.1, "notes_on_the_results": {"notes": ["Its formation energy is from fcc Pd (space group Fm-3m, ferromagnetic in r²SCAN-L, unlike the real metal) and trigonal Se (space group P3_121)."]}}, {"method": "SCAN", "program": "VASP 6.6.1", "notes": ["Its formation energy is from fcc Pd (space group Fm-3m, ferromagnetic in SCAN, unlike the real metal) and trigonal Se (space group P3_121)."], "values": {"formation energy": -0.38}, "volume_above_measured_percent": 1.6}], "hybrid functionals": [{"method": "B3LYP", "program": "our DFT code", "values": {"formation energy": -0.463}, "volume_above_measured_percent": 8.4, "vCPU_hours": 9.9, "longest_run": "Our DFT code, B3LYP single point (48 atoms, 2 k-points, spin-polarised): 9.0 min on 32 vCPUs (Intel Xeon)", "notes_on_the_results": {"notes": ["Its formation energy is from fcc Pd (space group Fm-3m, ferromagnetic in the lowest state that our search found in B3LYP, unlike the real metal) and trigonal Se (space group P3_121)."]}}, {"method": "HSE06", "program": "our DFT code", "values": {"formation energy": -0.502}, "volume_above_measured_percent": 2.2, "vCPU_hours": 9.7, "longest_run": "Our DFT code, HSE06 single point (48 atoms, 2 k-points, spin-polarised): 5.4 min on 32 vCPUs (AMD EPYC)", "notes_on_the_results": {"notes": ["Its formation energy is from fcc Pd (space group Fm-3m, ferromagnetic in the lowest state that our search found in HSE06, unlike the real metal; the moments lower it by about 50 meV per atom) and trigonal Se (space group P3_121)."]}}, {"method": "HSE06+D3", "program": "our DFT code", "values": {"formation energy": -0.473}, "volume_above_measured_percent": -2.2, "vCPU_hours": 9.5, "longest_run": "Our DFT code, HSE06+D3 single point (48 atoms, 2 k-points, spin-polarised): 5.5 min on 32 vCPUs (AMD EPYC)", "notes_on_the_results": {"notes": ["Its formation energy is from fcc Pd (space group Fm-3m, ferromagnetic in the lowest state that our search found in HSE06+D3, unlike the real metal; the moments lower it by about 50 meV per atom) and trigonal Se (space group P3_121)."]}}, {"method": "HSEsol", "program": "our DFT code", "values": {"formation energy": -0.52}, "volume_above_measured_percent": -1.0, "vCPU_hours": 22, "longest_run": "Our DFT code, HSEsol relaxation (48 atoms, 2 k-points, 5 steps): 11 min on 16 vCPUs (AMD EPYC)", "notes_on_the_results": {"notes": ["Its formation energy is from fcc Pd (space group Fm-3m, ferromagnetic in the lowest state that our search found in HSEsol, unlike the real metal) and trigonal Se (space group P3_121)."]}}, {"method": "PBE0", "program": "our DFT code", "values": {"formation energy": -0.522}, "volume_above_measured_percent": 2.1, "vCPU_hours": 9.2, "longest_run": "Our DFT code, PBE0 single point (48 atoms, 2 k-points, spin-polarised): 6.8 min on 32 vCPUs (AMD EPYC)", "notes_on_the_results": {"notes": ["Its formation energy is from fcc Pd (space group Fm-3m, ferromagnetic in the lowest state that our search found in PBE0, unlike the real metal) and trigonal Se (space group P3_121)."]}}, {"method": "r²SCAN0", "program": "our DFT code", "values": {"formation energy": -0.563}, "volume_above_measured_percent": 1.1, "vCPU_hours": 10, "longest_run": "Our DFT code, r²SCAN0 single point (48 atoms, 2 k-points): 11 min on 16 vCPUs (Intel Xeon)", "notes_on_the_results": {"notes": ["Its formation energy is from fcc Pd (space group Fm-3m, ferromagnetic in the lowest state that our search found in r²SCAN0, unlike the real metal) and trigonal Se (space group P3_121)."]}}, {"method": "r²SCANh", "program": "our DFT code", "values": {"formation energy": -0.458}, "volume_above_measured_percent": 2.2, "vCPU_hours": 9.8, "longest_run": "Our DFT code, r²SCAN relaxation (48 atoms, 64 k-points, 4 steps): 15 min on 4 vCPUs (AMD EPYC 7R43)", "notes_on_the_results": {"notes": ["Its formation energy is from fcc Pd (space group Fm-3m, ferromagnetic in the lowest state that our search found in r²SCANh, unlike the real metal) and trigonal Se (space group P3_121)."]}}]}, "without_a_value": [{"methods": ["HSE06 in VASP"], "why": "It gave no result. The cell is over our size limit for HSE06 in VASP, which counts its volume, electrons and k-points."}, {"methods": ["r²SCAN in ABINIT"], "why": "It gave no result. Our own script stopped ABINIT's run of band energies, because its log had been silent for 30 minutes. But ABINIT logs only the first k-point of such a run, so it was probably still working. That is listed as an error, though the stop was ours."}, {"methods": ["revTPSS in VASP"], "why": "It gave no result. It was stopped before it finished."}]}